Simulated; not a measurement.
{"formula": "Cu2CdSn3S8", "space_group": "R-3m", "property": "effective masses", "method": {"name": "r²SCAN without spin–orbit coupling or phonons, as the bare bands' conductivity masses, averaged over each edge's carriers at 300 K", "program": "The DFT code and BoltzTraP2 26.3.1"}, "notes": ["A carrier's mass is the harmonic mean over directions.", "The distance to the next band is the least at one k-point, among the states within 0.1 eV of the edge.", "Coordinates of k are in the reciprocal axes of the conventional cell.", "The remaining notes are on the crystal's structure and ground state.", "r²SCAN puts Cu's and Ag's filled d levels too high, so such a compound's gap is typically 0.6 to 1.1 eV too narrow, and can close."], "caution": "Some of these results are doubtful; see the notes after them.", "structure": {"cell": {"a": 7.419, "c": 19.313}, "sites": [["Cu", "6c", 0, 0, 0.422], ["Cd", "3a", 0, 0, 0], ["Sn", "9d", 0.5, 0, 0.5], ["S", "6c", 0, 0, 0.2425], ["S", "18h", 0.1611, 0.8389, 0.0898]], "relaxed_in": "r²SCAN", "starting_structure": "a calculated one from the Alexandria database"}, "values": {"electron_mass_mₑ": 0.23, "electron_masses_by_direction_mₑ": {"in the ab plane": 0.19, "along c": 0.33}, "electron_density_of_states_mass_mₑ": 0.22, "effective_density_of_conduction_states_at_300_K_per_cm3": 2.6e+18, "conduction_bottom_at": "Γ", "distance_to_the_next_conduction_band_eV": 0.22, "hole_mass_mₑ": 1.1, "hole_masses_by_direction_mₑ": {"in the ab plane": 0.79, "along c": 5.5}, "hole_density_of_states_mass_mₑ": 6.4, "effective_density_of_valence_states_at_300_K_per_cm3": 4.1e+20, "valence_top_at": "near k = (0.33, 0, 0.83)", "distance_to_the_next_valence_band_eV": 0.0}, "ground_state": {"method": "r²SCAN", "program": "dft", "energy_above_hull_meV_per_atom": 0, "magnetic_order": "none"}, "notes_on_the_results": {"notes": ["The gap of these bands, 0.86 eV, is well under HSE06's with spin–orbit coupling, 1.53, so a light band's mass is probably too light."], "on_the_method": {"known_error": "These bands' gap is far from HSE06's, which our tests don't cover, and a light band's mass can then be off by a factor of two or more."}}, "run_times": {"this_property": ["r²SCAN single point with band energies, 2 runs (14 atoms, 108 k-points): 13 s (bands at 1 k-point) and 15 s (bands at 32 k-points) on 4 vCPUs (Intel Xeon).", "r²SCAN single point with band energies, 5 runs (14 atoms, 108 k-points): from 7 s (bands at 170 k-points) to 22 s (bands at 320 k-points) on 16 vCPUs, summing to 65 s.", "BoltzTraP2, band interpolation and Boltzmann transport (14 atoms, 7 bands, 614 irreducible k-points): 14 s on 4 vCPUs (AMD EPYC).", "Together these used 20 vCPU-minutes."]}}